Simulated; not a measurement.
{"formula": "Cr2VMoO6", "space_group": "R3", "property": "lattice thermal conductivity", "of": {"temperature_K": 300}, "method": {"name": "the phonons' Boltzmann equation with three-phonon, four-phonon and isotope scattering but none by spins, and wave-like tunnelling between branches, on forces from r²SCAN+U", "program": "Our DFT code, phono3py 4.13 and FourPhonon 1.3, with our own scripts for the force constants", "known_error": "In our test of r²SCAN near 300 K on 44 crystals that are bonded in three dimensions, it lay typically 13% above single crystals' measured values and 50% above polycrystals', and one in ten was off by a factor of 2. None of those was a metal or a magnet, or held hydrogen."}, "notes": ["Cr and Mo are ordered here on sites with like surroundings, over which a real sample may mix them at random. The conductivity is the ordered model's. Scattering by disorder is left out, so the disordered alloy's may be several times lower, above all where it mixes unlike masses.", "The conductivity is a mean over directions, for the perfect lattice as it is at 0 K, whether or not that survives to this temperature.", "The force constants were fitted to the forces in 142 randomly displaced supercells, with Born charges found by perturbation theory in our DFT code with PBEsol+U, on the crystal as relaxed in that, with a U of 2.8 eV on Cr, 4.38 eV on Mo and 2.4 eV on V.", "The forces are those of the ferrimagnetic state that was calculated, at 0 K. Heat that the spins carry is left out, and so is their scattering of phonons. That scattering would lower the lattice's part, above all where the spins are disordered. In our test at 300 K, MnF₂, MnO and MnTe, and NiO and Fe₂O₃ with a U, came out at 0.7 to 1.4 times their measured conductivities, but Cr₂O₃ at 3.4 times.", "The strongest bonds set the cubic forces' share, which says little of a loosely held atom.", "The carriers' medians are weighted by the heat that each mode carries, and that of the free path needn't be the product of the other two. These medians follow whichever modes still carry the heat, so more scattering can raise them.", "Branches are counted from the lowest at each wavevector.", "The phonons' mesh has 1,089 wavevectors, and a listed mode's share of the heat is that of all its equivalent wavevectors together. The modes nearest Γ also stand for the longer waves that the mesh misses, so their shares, and those of the lowest frequencies, depend on the mesh.", "Tunnelling between branches is in the conductivity, and is left out of the shares of the heat and of the medians.", "The grains' walls are taken to scatter every phonon.", "An element's sites are numbered in the order in which the structure lists them.", "The heat capacity and the diffusivity too are the vibrations' alone.", "Wavevectors q are in the reciprocal axes of the conventional cell.", "The remaining notes are on the crystal's structure and ground state.", "In r²SCAN+U, our DFT code puts Mo₂O₃, of which our lists have no measured sample, 0.2 eV per Mo below a mixture of Mo and MoO₂, with the metal at its fitted energy. VASP, whose U acts on other orbitals, puts it 0.1 eV above. So the energy of a reaction in which trivalent Mo changes its valence is unsure by a few tenths of an eV per Mo, which can bear on the energy above the hull.", "The gap in r²SCAN+U may be too narrow, but a U on Mo or W can also open a gap in a crystal that is really a metal.", "r²SCAN+U can choose the wrong magnetic order, or give one to a crystal that really has none."], "values": {"conductivity_W_per_m_K": 17, "conductivity_by_axis_W_per_m_K": {"a": 17, "b": 17, "c": 18}, "isotopically_pure_conductivity_W_per_m_K": 18, "conductivity_in_100_nm_grains_W_per_m_K": 9.6, "frequency_below_which_heat_is_carried_in_100_nm_grains_cm-1": {"50%": 119, "90%": 270}, "percent_of_heat_by_the_lowest_three_branches_in_100_nm_grains": 75, "lattice_thermal_diffusivity_mm2_per_s": 5.8, "isochoric_heat_capacity_MJ_per_m3_K": 2.95, "heat_carriers": {"median_free_path_nm": 65, "median_speed_km_per_s": 3.9, "median_lifetime_ps": 14, "percent_of_heat_capacity_that_carries_half_the_heat": 0.87}, "frequency_below_which_heat_is_carried_cm-1": {"50%": 87, "90%": 232}, "percent_of_heat_by_frequency_cm-1": {"0 to 50": 15, "50 to 100": 41, "100 to 150": 25, "150 to 200": 5, "200 to 250": 5, "250 to 300": 3, "over 300": 4}, "percent_of_heat_by_branch": {"1": 30, "2": 24, "3": 31, "4": 2, "5": 1, "6": 1, "7 to 30": 10}, "modes_that_carry_the_most_heat": [{"branch": 3, "at": "q = (1/11, 0, 0)", "equivalent_wavevectors": 6, "frequency_cm-1": 53, "speed_km_per_s": 7.7, "lifetime_ps": 71, "percent_of_heat": 8.7}, {"branch": 3, "at": "q = (0, 0, 1/3)", "equivalent_wavevectors": 2, "frequency_cm-1": 59, "speed_km_per_s": 7.3, "lifetime_ps": 100, "percent_of_heat": 5.2}, {"branch": 2, "at": "q = (1/11, 0, 0)", "equivalent_wavevectors": 6, "frequency_cm-1": 31, "speed_km_per_s": 4.5, "lifetime_ps": 69, "percent_of_heat": 2.9}, {"branch": 1, "at": "q = (1/11, 0, 1/3)", "equivalent_wavevectors": 6, "frequency_cm-1": 37, "speed_km_per_s": 3.6, "lifetime_ps": 100, "percent_of_heat": 2.7}, {"branch": 1, "at": "q = (1/11, 0, 0)", "equivalent_wavevectors": 6, "frequency_cm-1": 26, "speed_km_per_s": 4.0, "lifetime_ps": 68, "percent_of_heat": 2.2}, {"branch": 3, "at": "q = (1/11, 0, 1/3)", "equivalent_wavevectors": 6, "frequency_cm-1": 82, "speed_km_per_s": 7.5, "lifetime_ps": 19, "percent_of_heat": 2.2}, {"branch": 3, "at": "q = (1/11, 1/11, 0)", "equivalent_wavevectors": 6, "frequency_cm-1": 91, "speed_km_per_s": 7.4, "lifetime_ps": 24, "percent_of_heat": 2.2}, {"branch": 1, "at": "q = (0, 1/11, 1/3)", "equivalent_wavevectors": 6, "frequency_cm-1": 37, "speed_km_per_s": 3.8, "lifetime_ps": 67, "percent_of_heat": 2.0}], "heat_capacity_weighted_anharmonic_linewidth_percent_of_frequency": 0.95, "cubic_forces_at_classical_thermal_displacements_percent_of_harmonic": 15, "four_phonon_percent_of_heat_carrying_phonons_scattering": 2, "tunnelling_percent_of_conductivity": 1}, "structure": {"cell": {"a": 5.077, "c": 13.95}, "sites": [["Cr", "3a", 0, 0, 0], ["Cr", "3a", 0, 0, 0.4994], ["V", "3a", 0, 0, 0.697], ["Mo", "3a", 0, 0, 0.1957], ["O", "9b", 0.0118, 0.3196, 0.0939], ["O", "9b", 0.0214, 0.7128, 0.598]], "relaxed_in": "r²SCAN+U (U = 1 eV on Cr, 1 eV on V and 2.7 eV on Mo)", "starting_structure": "a calculated one from the Alexandria database"}, "ground_state": {"method": "r²SCAN+U", "program": "our DFT code", "energy_above_hull_meV_per_atom": 22, "magnetic_order": "ferrimagnetic"}, "notes_on_the_results": {"notes": ["The conductivity would be 2% higher without four-phonon scattering, and unchanged in the relaxation-time approximation.", "Our own correction for the longest sound waves, which phono3py's mesh samples poorly, gives 13% of the conductivity.", "By the fitted force constants, the lowest optical mode at Γ is 218 cm⁻¹, moving the atoms mostly along c, with 44% of its kinetic energy on Mo, 32% on Cr (28% on Cr2) and 19% on V; and the lowest mode of the waves that double the cell, at q = (0, 1/2, 1), is 123 cm⁻¹, with 37% of its kinetic energy on Mo, 24% on Cr (13% on Cr1 and 11% on Cr2), 23% on O (12% on O1 and 11% on O2) and 15% on V. A mode can be low because its atoms are heavy, so these shares needn't show which atom is held most loosely.", "A separate calculation of its harmonic spectrum, by frozen waves, found no imaginary mode at its own wavevectors."]}, "run_times": {"this_property": ["Drawing of randomly displaced supercells: 1 s on 4 vCPUs (AMD EPYC).", "Our DFT code, r²SCAN+U single point, 146 runs (spin-polarised): from 16 s (40 atoms, 12 k-points) to 4.8 min (50 atoms, 12 k-points) on 16 vCPUs, summing to 2.2 h.", "Our DFT code, PBEsol+U single point, 5 runs (10 atoms, spin-polarised): from 10 s (98 k-points) to 55 s (432 k-points) on 4 vCPUs (Intel Xeon), summing to 1.8 min.", "Our DFT code, PBEsol+U search for the lowest filling of the orbitals, 2 runs (10 atoms, 3×3×3 k-mesh, spin-polarised, light settings): 9 to 39 s each on 4 vCPUs (Intel Xeon).", "Our DFT code, PBEsol+U relaxation (10 atoms, 98 k-points, spin-polarised, 6 steps): 40 s on 4 vCPUs (Intel Xeon).", "Our DFT code, PBEsol+U single point with band energies (10 atoms, 432 k-points, bands at 94 k-points, spin-polarised): 15 s on 16 vCPUs (Intel Xeon).", "Our DFT code, PBEsol+U single point with band energies, 2 runs (10 atoms, 432 k-points, spin-polarised): 49 s (bands at 45 k-points) and 56 s (bands at 53 k-points) on 4 vCPUs (Intel Xeon).", "Our DFT code, PBEsol+U DFPT permittivity and Born charges with their ground state (10 atoms, 6×6×6 k-mesh, further k-points of its own for the field's response, spin-polarised): 47 s on 16 vCPUs (Intel Xeon).", "phono3py and FourPhonon, phonon Boltzmann transport with three-phonon scattering and randomly sampled four-phonon processes, after a fit of force constants to given forces (10 atoms, 1,089 three-phonon q-points): 4.6 min on 16 vCPUs (AMD EPYC).", "Together these used 37 vCPU-hours."]}}